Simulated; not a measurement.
{"formula": "Mg3Sb", "space_group": "Pm-3m", "property": "electric field gradients and quadrupole couplings", "method": {"name": "r²SCAN", "program": "dft", "known_error": "In our tests on 74 crystals, 83 quadrupole couplings of various elements lay typically 10% from the measured ones, and within 25% four times in five, though small ones can be far off."}, "notes": ["The gradients are for atoms at rest. Vzz is the tensor's principal value of largest size. A coupling is the size of eQVzz/h, for the isotope's tabulated quadrupole moment Q (Stone, IAEA, INDC(NDS)-0833, 2021).", "Spin–orbit coupling is left out, which can move the gradients at and beside Sb. In our tests it moved some heavy elements' by next to nothing, and Bi's in Bi₂Se₃ by over half."], "caution": "The crystal's structure or ground state is in some doubt; see the notes after the results.", "structure": {"cell": {"a": 4.472}, "sites": [["Mg", "3c", 0, 0.5, 0.5], ["Sb", "1a", 0, 0, 0]], "relaxed_in": "r²SCAN", "starting_structure": "a calculated one from the Alexandria database"}, "values": {"sites": {"Mg": {"Vzz_1e21_V_per_m2": -0.82, "asymmetry": 0.0, "Vzz_axis": "along ⟨100⟩", "isotope": "25Mg", "quadrupole_coupling_size_MHz": 3.96, "highest_NQR_line_MHz": 1.19}, "Sb": {"Vzz_1e21_V_per_m2": 0.0}}}, "ground_state": {"method": "r²SCAN", "program": "dft", "energy_above_hull_meV_per_atom": 135, "magnetic_order": "none"}, "notes_on_the_results": {"notes": ["Among the atoms of Mg, Vzz lies along 3 different directions.", "The remaining notes are on the crystal's structure and ground state.", "Learned potentials relaxed some other structures of this formula and put them higher, and DFT didn't calculate them, so one may still be lower."]}, "run_times": {"this_property": ["r²SCAN single point with electric field gradients, 2 runs (4 atoms): 9 s (4,394 k-points) and 38 s (11,664 k-points) on 4 vCPUs (Intel Xeon)."]}}